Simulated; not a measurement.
{"molecule": "MoCl(OMe)", "what": "How chloro(methoxo)molybdenum ionises, takes up an electron and breaks into ions, in the gas", "formula": "CH3ClMoO", "ligands": {"OMe": "methoxo"}, "about": "Each species is calculated as one molecule in vacuum, in its lowest form found. Molecules are chosen to fill series, and some have never been made.", "series": ["The ions of MCl(OMe), in the gas", "The ions of Mo(OMe)X, in the gas", "The ions of MoClX, in the gas", "The ions of MoOₙCl(OMe), in the gas", "The ions of MoClₙ(OMe), in the gas", "The ions of MoCl₂₋ₙ(OMe)ₙ, in the gas", "Ions by the loss of Cl from MCl(OMe), in the gas", "Ions by the loss of X from Mo(OMe)X, in the gas", "Ions by the loss of Cl from MoClX, in the gas", "Ions by the loss of Cl from MoOₙCl(OMe), in the gas", "Ions by the loss of Cl from MoClₙ(OMe), in the gas", "Ions by the loss of OMe from MCl(OMe), in the gas", "Ions by the loss of OMe from Mo(OMe)X, in the gas", "Ions by the loss of X from MoClX, in the gas", "Ions by the loss of OMe from MoOₙCl(OMe), in the gas", "Ions by the loss of OMe from MoClₙ(OMe), in the gas"], "method": {"program": "PySCF 2.15.1, with density fitting. Our own code converges most of its orbitals, by direct minimisation, moves the atoms, and does some of its sums in a faster order.", "structures": "Relaxed in ωB97X-D3(BJ) and def2-TZVP (def2-SVP on C and H past 12 atoms), with core potentials beyond Kr, and with diffuse s and p functions for an anion. Differences of its forces gave the harmonic vibrations. Hirshfeld's charges and spins rest on spherical, spin-restricted Hartree–Fock atoms in their ground configurations, with fractional fillings.", "search": "A neutral's shapes, conformers and spins were searched with the learned potential OrbMol-v2, and then with DFT. Each ion was relaxed in its likely spins, first in def2-SVP, from the neutral's structure, from forms that the potential proposed and, with up to 8 atoms, from stretched and bent ones. It's the lowest form that any start reached, even if its bonds changed. Other isomers weren't searched for, and may lie lower.", "energies": "Differences of single points on those structures, with all electrons and scalar relativity (X2C), in x2c-TZVPPall with diffuse s, p and d functions (on H, x2c-TZVPall with a diffuse s). Each electronic state is the lowest found in ωB97X-D3(BJ), and the other methods start from it. Open shells are unrestricted, and so is a singlet where that was found to lower it. The main method is ωB97M-V, whose VV10 term is added after convergence, and B2GP-PLYP is a double hybrid. Each species has the spin that is lowest in ωB97M-V, unless all three other functionals put another lower. PBE0, and r²SCAN more so, tend to spread a hole or an extra electron too widely, which makes such ions too stable. An anion counts only if it holds its electron, in ωB97M-V and at its own structure, since the energy of one that doesn't depends on the basis.", "CCSD(T)": "On BHandHLYP's determinant of the same state, in x2c-QZVPPall with diffuse s to f functions (on H, x2c-TZVPPall with diffuse s and p). The empty orbitals are cut to the natural ones with fillings over about 10⁻⁴, and MP2 adds the rest. The valence is correlated, with the outer core of groups 1 to 12 and the filled d shell of groups 13 and 14. It isn't extrapolated to a complete basis.", "shared_terms": "Every method's value includes the same spin–orbit shift, from two-component X2C with Boettger's screening, in a split-valence basis, with 30% exact and 70% non-collinear Slater exchange, whose spin part is scaled where a transition metal's spin would otherwise change. In tests that scaling itself lowered a state by up to 0.14 eV (2% of an ionisation energy), and which states had it isn't recorded. The shift can also miss much of a degenerate level's lowering, which matters most in small radicals of heavy metals. Adiabatic values and thresholds are for 0 K, with the same unscaled zero-point energies. Vertical ones have none. An affinity is positive where the anion lies below the neutral.", "neutrals_whose_search_was_refined_in_PBE0-D3(BJ)_in_dft": ["MoCl", "OCH3"]}, "checks_against_measurements": ["On 24 measured vertical ionisation energies of transition metals' compounds (d⁰ and d¹⁰ halides and oxides, metallocenes and two carbonyls), ωB97M-V is off by a mean of 0.22 eV (2.3%), which passes the limit of 5% that was set beforehand, as do its trends. It had no case like this one, so this counts as unchecked.", "On 23 measured adiabatic ionisation energies of transition metals' compounds (small oxides, carbonyls, Cp compounds and three monofluorides), ωB97M-V is off by a mean of 0.22 eV (2.9%), which passes the limit of 5% that was set beforehand, as do its trends. It had no case like this one, so this counts as unchecked.", "On 36 measured adiabatic electron affinities of transition metals' compounds (mostly oxides and carbonyls, with only two halides), ωB97M-V is off by a mean of 0.20 eV (9.8%), which passes the limit of 12% that was set beforehand, as do its trends. It had no case like this one, so this counts as unchecked.", "On 14 measured vertical detachment energies (two thirds of them of metal halides' closed-shell anions), ωB97M-V is off by a mean of 0.13 eV (2.7%), but that is too few to judge. It gave no value for 1 more. Its mean signed error is -2.0%, and its largest is 0.22 eV. Its differences between related molecules are 17% off, and 5 of the 5 that are clearly not zero have the right sign. The other methods' mean errors are PBE0-D3(BJ) 11.1% on 14, r²SCAN-D4 15.0% on 14, B2GP-PLYP-D3(BJ) 5.4% on 14, CCSD(T) 1.2% on 14.", "On 16 measured thresholds of dissociative ionisation (of halomethanes, three hydrides and three carbonyls), ωB97M-V is off by a mean of 0.25 eV (2.1%), which passes the limit of 3% that was set beforehand, as do its trends. It had no case like this one, so this counts as unchecked.", "Vertical affinities and the other thresholds have no check of their own."], "check_of_the_search": "120 of these molecules, of up to 25 atoms, were drawn at random and calculated again from other starts, with twice the search. Of 63 main-group ones, 59 kept their ionisation energies and adiabatic affinity within 0.05 eV (about 0.5% of an ionisation energy), and in 1 a value changed by over 0.2 eV or only one search found the ion. Of 57 with a transition metal, 54 kept their ionisation energies and adiabatic affinity within 0.05 eV (about 0.5% of an ionisation energy), and in none a value changed by over 0.2 eV or only one search found the ion.", "check_in_a_second_code": "Psi4 1.11 repeated ωB97M-V's single points for 56 small molecules drawn at random, from its own first guess and with no search for the electronic state. Of 99 adiabatic ionisation energies and affinities, 88 agree within 0.02 eV (about 0.2% of an ionisation energy, or 1% of an affinity), and 9 differ by over 0.1 eV. In 8 of those Psi4's total energies are the higher, as they would be if it stopped in a higher state. The median difference is 0.3 meV. ", "doubts": ["Some of these results are doubtful; see the notes after them."], "ionisation": {"vertical_ionisation_energy": {"eV": {"ωB97M-V": 7.91, "PBE0-D3(BJ)": 7.9, "r²SCAN-D4": 7.81, "B2GP-PLYP-D3(BJ)": 7.82, "CCSD(T)": 7.91}, "agreement": "They agree on its sign, and span 0.10 eV (1% of ωB97M-V's).", "of_which_eV": {"spin–orbit": 0.0}}, "adiabatic_ionisation_energy": {"eV": {"ωB97M-V": 7.45, "PBE0-D3(BJ)": 7.41, "r²SCAN-D4": 7.31, "B2GP-PLYP-D3(BJ)": 7.28, "CCSD(T)": 7.35}, "agreement": "They agree on its sign, and span 0.17 eV (2% of ωB97M-V's).", "of_which_eV": {"zero-point": 0.02, "spin–orbit": 0.0}}, "the_ion's_relaxation_from_the_neutral's_structure_in_ωB97M-V_eV": -0.48, "the_orbital_that_is_emptied_in_ωB97M-V": {"percent_on": {"Mo 4d": 51, "Mo 5s": 23, "O 2p": 13, "Cl 3p": 6, "beyond the free atoms' filled and partly filled shells": 6}, "rms_radius_Å": 1.6, "without_that_electron_it_is_a": "quartet"}}, "attachment": {"vertical_electron_affinity": {"eV": {"ωB97M-V": 0.97, "PBE0-D3(BJ)": 0.71, "r²SCAN-D4": 0.64, "B2GP-PLYP-D3(BJ)": 0.79, "CCSD(T)": 0.95}, "agreement": "They agree on its sign, and span 0.33 eV (34% of ωB97M-V's).", "of_which_eV": {"spin–orbit": 0.01}}, "adiabatic_electron_affinity": {"eV": {"ωB97M-V": 1.41, "PBE0-D3(BJ)": 1.45, "r²SCAN-D4": 1.41, "B2GP-PLYP-D3(BJ)": 1.39, "CCSD(T)": 1.49}, "agreement": "They agree on its sign, and span 0.10 eV (7% of ωB97M-V's).", "of_which_eV": {"zero-point": 0.05, "spin–orbit": 0.0}}, "anion's_vertical_detachment_energy": {"eV": {"ωB97M-V": 1.96, "PBE0-D3(BJ)": 2.01, "r²SCAN-D4": 1.92, "B2GP-PLYP-D3(BJ)": 1.94, "CCSD(T)": 1.99}, "agreement": "They agree on its sign, and span 0.09 eV (5% of ωB97M-V's).", "of_which_eV": {"spin–orbit": 0.0}}, "the_ion's_relaxation_from_the_neutral's_structure_in_ωB97M-V_eV": -0.4, "the_extra_electron's_orbital_in_the_relaxed_anion_in_ωB97M-V": {"percent_on": {"Mo 4d": 73, "O 2p": 15, "Cl 3p": 8}, "rms_radius_Å": 1.6, "without_that_electron_it_is_a": "quintet"}}, "breaking": {"a_threshold_is": "The least energy that an electron has to bring, for two parts at rest in their lowest forms. An ion can appear later than that, since no barrier or rate of breaking is calculated, and attachment happens only at the molecule's resonances, which aren't calculated either. A negative threshold means that the step gives out energy. To break a bond into neutrals or an ion pair, an electron usually has to excite the molecule first, which can take several eV more than the energy given. Only the breaks that are listed were calculated, and another, such as one within a ligand or the loss of H2 or HX, may need less.", "breaks": [{"parts": [{"species": "Mo(OMe)", "name": "methoxomolybdenum", "spins": {"Mo(OMe)": "sextet", "Mo(OMe)⁺": "quintet", "Mo(OMe)⁻": "quintet"}, "in_ωB97M-V_eV": {"adiabatic ionisation energy": 7.11, "adiabatic electron affinity": 0.74}}, {"species": "Cl", "name": "chlorine atom", "spins": {"Cl": "doublet", "Cl⁺": "triplet", "Cl⁻": "singlet"}, "in_ωB97M-V_eV": {"adiabatic ionisation energy": 12.99, "adiabatic electron affinity": 3.59}}], "thresholds": [{"bond dissociation energy at 0 K": "MoCl(OMe) → Mo(OMe) + Cl", "eV": {"ωB97M-V": 4.34, "PBE0-D3(BJ)": 4.28, "r²SCAN-D4": 4.31, "B2GP-PLYP-D3(BJ)": 4.37, "CCSD(T)": 4.32}, "agreement": "They agree on its sign, and span 0.09 eV (2% of ωB97M-V's).", "of_which_eV": {"zero-point": -0.05, "spin–orbit": -0.04}}, {"dissociative ionisation": "e⁻ + MoCl(OMe) → Mo(OMe)⁺ + Cl + 2 e⁻", "eV": {"ωB97M-V": 11.45, "PBE0-D3(BJ)": 11.45, "r²SCAN-D4": 11.49, "B2GP-PLYP-D3(BJ)": 11.4, "CCSD(T)": 11.42}, "agreement": "They agree on its sign, and span 0.09 eV (1% of ωB97M-V's).", "of_which_eV": {"zero-point": -0.05, "spin–orbit": -0.04}, "dissociation_energy_of_MoCl(OMe)⁺_into_these_in_ωB97M-V_eV": 4.0}, {"dissociative ionisation": "e⁻ + MoCl(OMe) → Mo(OMe) + Cl⁺ + 2 e⁻", "eV": {"ωB97M-V": 17.33, "PBE0-D3(BJ)": 17.25, "r²SCAN-D4": 17.34, "B2GP-PLYP-D3(BJ)": 17.25, "CCSD(T)": 17.22}, "agreement": "They agree on its sign, and span 0.12 eV (1% of ωB97M-V's).", "of_which_eV": {"zero-point": -0.05, "spin–orbit": -0.01}, "dissociation_energy_of_MoCl(OMe)⁺_into_these_in_ωB97M-V_eV": 9.88}, {"dissociative attachment": "e⁻ + MoCl(OMe) → Mo(OMe)⁻ + Cl", "eV": {"ωB97M-V": 3.6, "PBE0-D3(BJ)": 3.78, "r²SCAN-D4": 3.83, "B2GP-PLYP-D3(BJ)": 3.75, "CCSD(T)": 3.52}, "agreement": "They agree on its sign, and span 0.31 eV (9% of ωB97M-V's).", "of_which_eV": {"zero-point": -0.07, "spin–orbit": -0.05}, "dissociation_energy_of_MoCl(OMe)⁻_into_these_in_ωB97M-V_eV": 5.01}, {"dissociative attachment": "e⁻ + MoCl(OMe) → Mo(OMe) + Cl⁻", "eV": {"ωB97M-V": 0.75, "PBE0-D3(BJ)": 0.76, "r²SCAN-D4": 0.74, "B2GP-PLYP-D3(BJ)": 0.86, "CCSD(T)": 0.8}, "agreement": "They agree on its sign, and span 0.12 eV (16% of ωB97M-V's).", "of_which_eV": {"zero-point": -0.05, "spin–orbit": 0.0}, "dissociation_energy_of_MoCl(OMe)⁻_into_these_in_ωB97M-V_eV": 2.17}, {"ion pair": "e⁻ + MoCl(OMe) → Mo(OMe)⁺ + Cl⁻ + e⁻", "eV": {"ωB97M-V": 7.86, "PBE0-D3(BJ)": 7.93, "r²SCAN-D4": 7.92, "B2GP-PLYP-D3(BJ)": 7.89, "CCSD(T)": 7.9}, "agreement": "They agree on its sign, and span 0.07 eV (1% of ωB97M-V's).", "of_which_eV": {"zero-point": -0.05, "spin–orbit": 0.0}}]}, {"parts": [{"species": "MoCl", "name": "molybdenum monochloride", "spins": {"MoCl": "sextet", "MoCl⁺": "quintet", "MoCl⁻": "septet"}, "in_ωB97M-V_eV": {"adiabatic ionisation energy": 7.99, "adiabatic electron affinity": 1.12}}, {"species": "OCH3", "name": "methoxy radical", "spins": {"OCH3": "doublet", "OCH3⁺": "singlet", "OCH3⁻": "singlet"}, "in_ωB97M-V_eV": {"adiabatic ionisation energy, to OCH3⁺ (rearranged)": 7.17, "adiabatic electron affinity": 1.46}, "notes": ["OCH3⁺ has 1 stretched or broken C–H bond (1.89 Å) and 1 new O–H contact at a bonding distance (0.98 Å).", "In the search's def2-SVP, the lowest form with the neutral's bonds is a triplet 3.5 eV higher, which may not be a minimum."]}], "thresholds": [{"bond dissociation energy at 0 K": "MoCl(OMe) → MoCl + OCH3", "eV": {"ωB97M-V": 3.5, "PBE0-D3(BJ)": 3.41, "r²SCAN-D4": 3.46, "B2GP-PLYP-D3(BJ)": 3.67, "CCSD(T)": 3.66}, "agreement": "They agree on its sign, and span 0.26 eV (7% of ωB97M-V's).", "of_which_eV": {"zero-point": -0.13, "spin–orbit": 0.0}}, {"dissociative ionisation": "e⁻ + MoCl(OMe) → MoCl⁺ + OCH3 + 2 e⁻", "eV": {"ωB97M-V": 11.5, "PBE0-D3(BJ)": 11.54, "r²SCAN-D4": 11.77, "B2GP-PLYP-D3(BJ)": 11.7, "CCSD(T)": 11.81}, "agreement": "They agree on its sign, and span 0.31 eV (3% of ωB97M-V's).", "of_which_eV": {"zero-point": -0.13, "spin–orbit": -0.05}, "dissociation_energy_of_MoCl(OMe)⁺_into_these_in_ωB97M-V_eV": 4.05}, {"dissociative ionisation": "e⁻ + MoCl(OMe) → MoCl + OCH3⁺ (rearranged) + 2 e⁻", "eV": {"ωB97M-V": 10.68, "PBE0-D3(BJ)": 10.77, "r²SCAN-D4": 10.9, "B2GP-PLYP-D3(BJ)": 10.84, "CCSD(T)": 10.81}, "agreement": "They agree on its sign, and span 0.22 eV (2% of ωB97M-V's).", "of_which_eV": {"zero-point": -0.02, "spin–orbit": 0.0}, "dissociation_energy_of_MoCl(OMe)⁺_into_these_in_ωB97M-V_eV": 3.23}, {"dissociative attachment": "e⁻ + MoCl(OMe) → MoCl⁻ + OCH3", "eV": {"ωB97M-V": 2.38, "PBE0-D3(BJ)": 2.27, "r²SCAN-D4": 2.28, "B2GP-PLYP-D3(BJ)": 2.59, "CCSD(T)": 2.44}, "agreement": "They agree on its sign, and span 0.32 eV (13% of ωB97M-V's).", "of_which_eV": {"zero-point": -0.14, "spin–orbit": 0.0}, "dissociation_energy_of_MoCl(OMe)⁻_into_these_in_ωB97M-V_eV": 3.79}, {"dissociative attachment": "e⁻ + MoCl(OMe) → MoCl + OCH3⁻", "eV": {"ωB97M-V": 2.04, "PBE0-D3(BJ)": 2.03, "r²SCAN-D4": 2.07, "B2GP-PLYP-D3(BJ)": 2.17, "CCSD(T)": 2.12}, "agreement": "They agree on its sign, and span 0.14 eV (7% of ωB97M-V's).", "of_which_eV": {"zero-point": -0.16, "spin–orbit": 0.0}, "dissociation_energy_of_MoCl(OMe)⁻_into_these_in_ωB97M-V_eV": 3.45}, {"ion pair": "e⁻ + MoCl(OMe) → MoCl⁻ + OCH3⁺ (rearranged) + e⁻", "eV": {"ωB97M-V": 9.56, "PBE0-D3(BJ)": 9.63, "r²SCAN-D4": 9.73, "B2GP-PLYP-D3(BJ)": 9.77, "CCSD(T)": 9.58}, "agreement": "They agree on its sign, and span 0.21 eV (2% of ωB97M-V's).", "of_which_eV": {"zero-point": -0.03, "spin–orbit": 0.01}}]}], "notes": ["In ωB97M-V the lowest dissociative ionisation here is e⁻ + MoCl(OMe) → MoCl + OCH3⁺ (rearranged) + 2 e⁻, at 10.68 eV. It's the lowest in the other methods too.", "Of the thresholds given, the lowest whose ion keeps its own bonds is e⁻ + MoCl(OMe) → Mo(OMe)⁺ + Cl + 2 e⁻, at 11.45 eV.", "In ωB97M-V the lowest dissociative attachment here is e⁻ + MoCl(OMe) → Mo(OMe) + Cl⁻, at 0.75 eV. It's the lowest in the other methods too."]}, "structures": [{"species": "MoCl(OMe)", "spin": "quintet", "⟨S²⟩_in_ωB97M-V": 6.01, "spins_relaxed": ["singlet", "triplet", "quintet"], "electronic_energies_of_other_low_spins_over_this_one_eV": {"triplet": {"ωB97M-V": 0.44, "PBE0-D3(BJ)": 0.76, "r²SCAN-D4": 0.74, "B2GP-PLYP-D3(BJ)": 0.52}}, "starts_relaxed": {"by the learned potential": 74, "by DFT": 15}, "in_ωB97X-D3(BJ)": {"parts": [{"part": "Mo", "count": 1, "Hirshfeld_charge_e": 0.5, "Hirshfeld_spin": 3.74}, {"part": "Cl", "count": 1, "distances_Å": {"Mo–Cl": 2.291}, "Hirshfeld_charge_e": -0.3, "Hirshfeld_spin": 0.13}, {"part": "OMe", "count": 1, "distances_Å": {"Mo–O": 1.877}, "Hirshfeld_charge_e": -0.2, "Hirshfeld_spin": 0.13}], "angles_degrees": {"Cl–Mo–O": [135]}, "zero_point_energy_eV": 1.158, "harmonic_wavenumbers_cm⁻¹": "66 83 139 179 390 602 1119 1177 1192 1481 1499 1505 3026 3097 3120", "atoms_Å": "Mo 0.000 0.000 0.000; Cl 1.375 -1.812 0.274; C -1.260 1.568 2.232; O -1.334 0.821 1.035; H -1.474 0.922 3.089; H -0.273 2.025 2.370; H -2.009 2.363 2.196"}}, {"species": "MoCl(OMe)⁺", "spin": "quartet", "⟨S²⟩_in_ωB97M-V": 3.77, "spins_relaxed": ["doublet", "quartet", "sextet"], "starts_relaxed": {"by the learned potential": 52, "by DFT": 13}, "in_ωB97X-D3(BJ)": {"parts": [{"part": "Mo", "count": 1, "Hirshfeld_charge_e": 0.94, "Hirshfeld_spin": 2.92}, {"part": "Cl", "count": 1, "distances_Å": {"Mo–Cl": 2.189}, "Hirshfeld_charge_e": -0.05, "Hirshfeld_spin": 0.07}, {"part": "OMe", "count": 1, "distances_Å": {"Mo–O": 1.765}, "Hirshfeld_charge_e": 0.11, "Hirshfeld_spin": 0.01}], "angles_degrees": {"Cl–Mo–O": [141]}, "zero_point_energy_eV": 1.179, "harmonic_wavenumbers_cm⁻¹": "42 62 216 249 465 626 1104 1157 1172 1473 1477 1483 3089 3198 3200", "atoms_Å": "Mo 0.000 0.000 0.000; Cl 1.146 -1.856 0.181; C -1.268 1.719 2.268; O -0.832 1.200 0.992; H -1.041 0.986 3.042; H -0.730 2.652 2.435; H -2.340 1.895 2.191"}}, {"species": "MoCl(OMe)⁻", "spin": "sextet", "⟨S²⟩_in_ωB97M-V": 8.76, "spins_relaxed": ["doublet", "quartet", "sextet"], "electronic_energies_of_other_low_spins_over_this_one_eV": {"quartet": {"ωB97M-V": 0.25, "PBE0-D3(BJ)": 0.63, "r²SCAN-D4": 0.68, "B2GP-PLYP-D3(BJ)": 0.37}}, "starts_relaxed": {"by the learned potential": 72, "by DFT": 14}, "in_ωB97X-D3(BJ)": {"parts": [{"part": "Mo", "count": 1, "Hirshfeld_charge_e": 0.05, "Hirshfeld_spin": 4.66}, {"part": "Cl", "count": 1, "distances_Å": {"Mo–Cl": 2.465}, "Hirshfeld_charge_e": -0.53, "Hirshfeld_spin": 0.15}, {"part": "OMe", "count": 1, "distances_Å": {"Mo–O": 2.055}, "Hirshfeld_charge_e": -0.52, "Hirshfeld_spin": 0.19}], "angles_degrees": {"Cl–Mo–O": [173]}, "zero_point_energy_eV": 1.103, "harmonic_wavenumbers_cm⁻¹": "49 53 88 168 280 443 1152 1175 1196 1476 1490 1497 2896 2912 2926", "atoms_Å": "Mo 0.000 0.000 0.000; Cl -0.515 1.317 -2.020; C 0.731 -1.010 2.838; O 0.387 -1.309 1.536; H 0.875 -1.931 3.434; H 1.675 -0.435 2.919; H -0.039 -0.414 3.367"}}], "notes_on_the_results": {"doubts": ["The quintet of MoCl⁻ lies too close to its septet to be sure of its spin.", "In the reference determinant of B2GP-PLYP-D3(BJ), MoCl(OMe)⁻ at the neutral's structure is a mixture of spins (⟨S²⟩ is 4.14, against 3.75 for a pure quartet), which makes B2GP-PLYP-D3(BJ) less sure."]}, "run_times": ["search over shapes, conformers and spins, with the learned potential OrbMol-v2, 2 runs (6 to 7 atoms): 29 to 32 s each on 4 vCPUs (AMD EPYC, Intel Xeon).", "ωB97X-D3(BJ) relaxations of a neutral species, with its vibrations, and its single points in four functionals and with spin–orbit coupling, and its ions at that structure, its Hartree–Fock orbitals and its dipole in small fields, in PySCF, 5 runs (1 to 7 atoms): 20 to 1,556 s each on 4 vCPUs (AMD EPYC).", "CCSD(T) in a quadruple-zeta basis, in PySCF, 6 runs (7 atoms): 521 to 1,156 s each on 16 vCPUs (AMD EPYC, Intel Xeon).", "search over the ions' shapes, conformers and spins, with the learned potential OrbMol-v2, 3 runs (5 to 7 atoms): 34 to 45 s each on 4 vCPUs (AMD EPYC, Intel Xeon).", "ωB97X-D3(BJ) relaxations of a cation, with its vibrations, and its single points in four functionals and with spin–orbit coupling, in PySCF, 5 runs (1 to 7 atoms): 14 to 1,238 s each on 4 vCPUs (AMD EPYC, Intel Xeon).", "ωB97X-D3(BJ) relaxations of an anion, with its vibrations, and its single points in four functionals and with spin–orbit coupling, in PySCF, 5 runs (1 to 7 atoms): 13 to 1,144 s each on 4 vCPUs (AMD EPYC, Intel Xeon).", "CCSD(T) in a quadruple-zeta basis, in PySCF, 9 runs (2 to 6 atoms): 37 to 505 s each on 8 vCPUs (AMD EPYC, Intel Xeon).", "CCSD(T) in a quadruple-zeta basis, in PySCF, 6 runs (1 to 5 atoms): 6 to 30 s each on 4 vCPUs (AMD EPYC)."]}